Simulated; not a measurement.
{"formula": "BaMg2MnTe4", "space_group": "Cmcm", "property": "band gap", "method": {"name": "HSE06, without phonons or spin–orbit coupling, but for the values that name the coupling", "program": "dft", "known_error": "In our tests on eight chalcogenides of divalent manganese, HSE06 missed the measured gap by 0.3 eV on average, and was about 1 eV too narrow in the one oxide."}, "notes": ["Whether the gap is direct is judged in the zone of the magnetic cell, which is twice as large as the crystal's primitive cell and folds its bands.", "That is with the moments along c, and is only an estimate, since a magnet's band edges may be other states in the two methods.", "The remaining notes are on the crystal's structure and ground state.", "r²SCAN+rVV10 can choose the wrong magnetic order, or give one to a crystal that really has none."], "caution": "The crystal's structure or ground state is in some doubt; see the notes after the results.", "structure": {"cell": {"a": 4.391, "b": 14.716, "c": 15.011}, "sites": [["Ba", "4c", 0, 0.1247, 0.25], ["Mg", "8f", 0, 0.3755, 0.055], ["Mn", "4c", 0, 0.8434, 0.25], ["Te", "4a", 0, 0, 0], ["Te", "4c", 0, 0.446, 0.25], ["Te", "8f", 0, 0.262, 0.6071]], "relaxed_in": "r²SCAN+rVV10", "starting_structure": "a calculated one from the Alexandria database"}, "values": {"band_gap_eV": 1.79, "gap_type": "direct", "least_direct_gap_eV": 1.79, "band_gap_with_spin_orbit_eV": 1.65}, "ground_state": {"method": "r²SCAN+rVV10", "program": "dft", "energy_above_hull_meV_per_atom": 84, "band_gap_eV": 1.5, "band_gap_with_spin_orbit_eV": 1.36, "magnetic_order": "antiferromagnetic"}, "notes_on_the_results": {"notes": ["The gap with spin–orbit coupling is HSE06's, less the 0.14 eV that the coupling takes from the gap in r²SCAN+rVV10 on this structure.", "The remaining notes are on the crystal's structure and ground state.", "The ground state's band edges weren't searched for again with spin–orbit coupling, so its gap with that may be too wide."]}, "run_times": {"this_property": ["HSE06 single point with band energies (32 atoms, 6 k-points, bands at 7 k-points, spin-polarised): 73 s on 32 vCPUs (AMD EPYC).", "PBEsol+U single point (32 atoms, 4 k-points, spin-polarised): 16 s on 4 vCPUs (AMD EPYC).", "HSE06 single point (32 atoms, 6 k-points, spin-polarised): 36 s on 32 vCPUs (AMD EPYC).", "Together these used 59 vCPU-minutes."]}}